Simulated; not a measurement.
{"formula": "PbTe", "space_group": "Fm-3m", "property": "the electronic and static permittivities, Born charges and optical vibrations at Γ", "method": {"name": "the dielectric response, starting from the crystal as relaxed in HSE06+D3", "program": "our DFT code", "run_in": "HSE06+D3", "as_run": ["Our DFT code calculated the response to a field and the vibrations at Γ by perturbation theory in HSE06+D3, for the relaxed crystal."], "by_quantity": ["birefringence: HSE06+D3, of the electrons alone, at long wavelengths; in size", "refractive index: HSE06+D3, of the electrons alone, at long wavelengths"], "in_general": "Perturbation theory gives the electronic permittivity and, except in most magnets, the Born charges. Where it can't take the ground state's functional, another stands in. Harmonic vibrations give the ions' part. Against measurements, r²SCAN's electronic permittivity was typically 5% off (HSE06's 2%), at worst 31% high or 66% low, and the top frequency 3%. Across 120 crystals, r²SCAN's static permittivity was typically 4% off below 20, and 21% above. Our DFT code gives the electrons' response and force constants. A repeat uses VASP. Our own scripts take slopes where runs give only forces or Berry phases, impose symmetry and sum rules, find the modes, and apply Gonze and Lee's formulas."}, "notes": ["Our DFT code calculated the response to a field and the vibrations at Γ by perturbation theory in HSE06+D3, for the relaxed crystal."], "values": {"electronic_permittivity": 24.08, "static_permittivity": 179.7, "refractive_index": 4.907, "birefringence": 0, "lowest_optical_vibration_at_Γ_in_cm⁻¹": 46, "highest_vibration_at_Γ_without_the_longitudinal_shift_in_cm⁻¹": 46, "highest_vibration_at_Γ_with_the_longitudinal_shift_in_cm⁻¹": 125}, "structure": {"cell": {"a": 6.394}, "sites": [["Pb", "4a", 0, 0, 0], ["Te", "4b", 0.5, 0.5, 0.5]], "relaxed_in": "HSE06+D3", "starting_structure": "a measured one from the Crystallography Open Database"}, "notes_on_the_results": {"notes": ["Electronic permittivity ε∞, with the ions held: 24.08. Well below the gap and above the vibrations, the mean gives a refractive index of 4.907.", "Born charges in e, as means over directions: Pb +5.85, Te −5.85.", "Static permittivity, with the ions free and the cell held: 180. The ions' part comes from the vibration at 46 cm⁻¹, whose kinetic energy is 62% Te and 38% Pb.", "Optical vibrations at Γ, without the longitudinal shift, in cm⁻¹: 46* (×3). Those marked * are infrared-active. With the field that a long polar wave brings, the highest frequency in any direction is 125 cm⁻¹."]}, "run_times": {"this_calculation": ["Our DFT code, HSE06+D3 DFPT Γ-point phonons with their ground state (2 atoms, 7×7×7 k-mesh): 45 s on 16 vCPUs (Intel Xeon).", "Our DFT code, HSE06 single point (2 atoms, 5×5×5 k-mesh): 5 s on 16 vCPUs (Intel Xeon).", "Our DFT code, HSE06 DFPT permittivity and Born charges with their ground state (2 atoms, 5×5×5 k-mesh, 10×10×10 non-uniform k-mesh for the field's response in a reduced basis, 3×3×3 k-mesh for the exact exchange in that response): 1.9 min on 16 vCPUs (Intel Xeon).", "Together these used 44 vCPU-minutes."]}}